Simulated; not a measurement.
{"formula": "KAgTeCl6", "space_group": "P312", "property": "relaxed structure and formation energy", "method": {"name": "r²SCAN+rVV10", "program": "dft"}, "notes": ["A learned potential took the relaxation's first steps, and DFT finished it. No distortion of lower symmetry was looked for, except any that an order of spins or orbitals brings, so the crystal may be unstable against one.", "The values with spin–orbit coupling rest on a further run, with no atom moved. All the others leave it out.", "The hull is built from a list of measured and predicted phases of these elements, in the same method. Most of those were relaxed by a learned potential and then loosely by DFT, which in a few left the potential's cell as it was.", "In our tests the cohesive energies of 22 transition metals missed by 0.4 eV per atom on average, and a compound carries its elements' errors in proportion.", "The formation energy is relative to bcc K, fcc Ag, trigonal Te and Cl₂ molecules.", "Our list of phases has no other structure of this formula, so none was compared.", "r²SCAN+rVV10 puts Cu's and Ag's filled d levels too high, so such a compound's gap is typically 1 to 2 eV too narrow, and can close.", "With spin–orbit coupling a gap in r²SCAN+rVV10 is usually too narrow, so it needn't be nearer the real one than the gap without."], "structure": {"cell": {"a": 6.923, "c": 6.423}, "sites": [["K", "1a", 0, 0, 0], ["Ag", "1d", "1/3", "2/3", 0.5], ["Te", "1f", "2/3", "1/3", 0.5], ["Cl", "6l", 0.378, 0.019, 0.7295]], "relaxed_in": "r²SCAN+rVV10", "before_relaxation": {"source": "a calculated one from the Alexandria database", "space_group": "P1", "cell": {"a": 6.769, "b": 7.006, "c": 7.062, "alpha": 60.73, "beta": 89.92, "gamma": 89}, "sites": [["K", "1a", 0, 0, 0], ["Ag", "1a", 0.5, 0.3333, 0.3279], ["Te", "1a", 0.5, 0.6668, 0.6618], ["Cl", "1a", 0.2747, 0.9758, 0.6388], ["Cl", "1a", 0.2827, 0.638, 0.3738], ["Cl", "1a", 0.2885, 0.3802, 0.9681], ["Cl", "1a", 0.7116, 0.98, 0.3739], ["Cl", "1a", 0.7175, 0.6483, 0.9665], ["Cl", "1a", 0.725, 0.38, 0.6343]]}}, "values": {"formation_energy_eV_per_atom": -1.094, "energy_above_hull_meV_per_atom": 40, "cohesive_energy_eV_per_atom": 2.7, "band_gap_eV": 2.66, "gap_is_direct": false, "least_direct_gap_eV": 2.68, "density_g_per_cm3": 3.03, "volume_Å3_per_atom": 29.62, "magnetic_order": "none", "formation_energy_with_spin_orbit_eV_per_atom": -1.087, "band_gap_with_spin_orbit_eV": 2.28, "least_direct_gap_with_spin_orbit_eV": 2.3, "dimensions_of_bonding": 3, "is_polar": false, "nearest_neighbours_Å": {"Te–Cl": 2.56, "Ag–Cl": 2.73, "K–Cl": 3.09}, "neighbours": {"K": "6 Cl at 3.09 Å [KCl₆ octahedron, angles 86 to 92°]", "Ag": "6 Cl at 2.73 Å [AgCl₆ octahedron, angles 79 to 95°]", "Te": "6 Cl at 2.56 Å [TeCl₆ octahedron, angles 85 to 95°]", "Cl": "1 Te at 2.56 Å, 1 Ag at 2.73 Å (Te–Cl–Ag 98°) and 1 K at 3.09 Å"}, "lowest_mixture_of_other_formulas": [{"formula": "K2TeCl6", "space_group": "P2_1/c", "share_of_atoms": 0.5, "formation_energy_eV_per_atom": -1.523, "structure_is_by_analogy": true}, {"formula": "TeCl4", "space_group": "C2/c", "share_of_atoms": 0.278, "formation_energy_eV_per_atom": -0.803, "structure_is_from": "the Materials Project"}, {"formula": "AgCl", "space_group": "Fm-3m", "share_of_atoms": 0.222, "formation_energy_eV_per_atom": -0.673, "structure_is_from": "the Materials Project"}], "energy_above_that_mixture_meV_per_atom": 40}, "notes_on_the_results": {"notes": ["The crystal's relaxation began in space group P1 with 9 atoms in the primitive cell, and ended within 0.03 Å of the higher symmetry of space group P312.", "Through its 6 Cl, Ag shares edges with 3 Te. Through its 6 Cl, Te shares edges with 3 Ag. That count leaves out K.", "No moments survive from a start with parallel spins.", "The band gap is indirect, from a point near k = (0, 0, 0.41) to a point near k = (0.33, 0.33, 0.22). The least direct gap lies at a point near k = (0.33, 0.33, 0.22). Here k is in the reciprocal axes of the conventional cell."], "on_the_method": {"known_error": "On compounds with a large volume per atom in our tests, it missed measured formation enthalpies by 0.06 eV per atom and volumes by 1.7% on average. Its competing phases and elements may have used any of our builds. Put on one zero, their energies agreed within 0.13 meV per atom in nine of ten, but about one magnetic run in fifty ended in another state."}}, "run_times": {"relaxation_and_ground_state": ["The learned potential PET-MAD, first guess at the structure, which DFT may not use (9 atoms): 16 s on 4 vCPUs (AMD EPYC).", "r²SCAN+rVV10 single point (9 atoms, 48 k-points, spin-polarised): 13 s on 16 vCPUs (Intel Xeon).", "r²SCAN+rVV10 single point (9 atoms, 3×3×3 k-mesh): 27 s on 4 vCPUs (Intel Xeon).", "r²SCAN+rVV10 relaxation, 2 runs (9 atoms): 13 s (180 k-points, 2 steps) and 21 s (48 k-points, 7 steps) on 16 vCPUs.", "r²SCAN+rVV10 single point with band energies, 2 runs (9 atoms, 48 k-points): 15 s (bands at 45 k-points) and 33 s (bands at 148 k-points) on 16 vCPUs (Intel Xeon).", "r²SCAN+rVV10 single point with band energies (9 atoms, 48 k-points, bands at 17 k-points): 50 s on 4 vCPUs (Intel Xeon).", "r²SCAN+rVV10+SOC single point with band energies, 2 runs (9 atoms, 3×3×3 k-mesh): 19 s (bands at 15 k-points) and 24 s (with a search for the band edges over many further k-points) on 16 vCPUs (Intel Xeon).", "Together these used 43 vCPU-minutes."]}}